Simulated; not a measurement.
{"series": "elimination from an adsorbed fragment, as the face changes (reaction: SiH₃* + H* → SiH₂* + H₂(g); crystal: 4H-SiC; cover of the other sites: H; site: an atom of a step's edge and a top atom bonded to it)", "what_changes": "the face", "about": "These values are gathered from the members' own records, and the series may have further members that aren't given here. A pair of members is compared in the methods that have both. The methods disagree on it if two put it in opposite orders, each by more than any stated margin, and it's otherwise too close to tell if one is within that margin. Signs are counted likewise. A percentage is null where the mean size is within the margin. Agreement between methods doesn't show that they're right.", "quantities": [{"quantity": "the barrier from the lowest earlier minimum on the surface to the saddle, in eV", "methods_and_checks": ["Plane-wave PAW DFT on slabs in the DFT code, with no zero-point terms. A learned potential proposed the structures, r²SCAN+rVV10 converged them, and any other method is a single point on those. This sort of step hasn't been checked against measurements. Where 17 of our saddles' energies from the gas were set against experiments, mostly for small molecules on silicon and metals, r²SCAN+rVV10 was off by 0.38 eV on average (70% of their mean size), and too low in 16. On the same structures the error was 0.30 eV (55%) in rev-vdW-DF2, 0.28 eV (51%) in RPBE. RPBE has no dispersion term, so can put a state that dispersion binds, as it does a large adsorbed molecule, far too high. The methods' agreement is therefore also counted without it. A value “on a cluster” is a hybrid's on the slab, corrected to the named method on a cluster that is cut from it, and so isn't independent of that hybrid's."], "members": [{"member": "(000-1) with bilayer steps, at an atom of a step's edge and a top atom bonded to it (Si–SiH₃ and C–H)", "r²SCAN+rVV10": 3.75, "CCSD(T) on a cluster": 4.11, "HSE06-D3(BJ)": 3.83, "rev-vdW-DF2": 3.66, "RPBE": 3.62, "ωB97M-V": 4.07}, {"member": "(0001) with bilayer steps, at an atom of a step's edge and a top atom bonded to it (C–SiH₃ and Si–H)", "r²SCAN+rVV10": 3.11, "CCSD(T) on a cluster": 3.48, "HSE06-D3(BJ)": 3.15, "rev-vdW-DF2": 3.01, "RPBE": 2.92, "ωB97M-V": 3.45}], "agreement": {"margin": 0.03, "all methods but CCSD(T) on a cluster and RPBE": {"on_each_member's_sign": {"agree": 2, "disagree": 0}, "on_each_pair's_order": {"agree": 1, "disagree": 0}}, "all methods": {"on_each_member's_sign": {"agree": 2, "disagree": 0}, "on_each_pair's_order": {"agree": 1, "disagree": 0}}, "HSE06-D3(BJ) against r²SCAN+rVV10": {"on_each_member's_sign": {"agree": 2, "disagree": 0}, "on_each_pair's_order": {"agree": 1, "disagree": 0}, "mean_difference": 0.06, "mean_absolute_difference_as_percent_of_the_mean_size": 1.7, "mean_absolute_difference_in_changes_between_members_as_percent_of_their_mean_size": 6.3}, "rev-vdW-DF2 against r²SCAN+rVV10": {"on_each_member's_sign": {"agree": 2, "disagree": 0}, "on_each_pair's_order": {"agree": 1, "disagree": 0}, "mean_difference": -0.095, "mean_absolute_difference_as_percent_of_the_mean_size": 2.8, "mean_absolute_difference_in_changes_between_members_as_percent_of_their_mean_size": 1.6}, "ωB97M-V against r²SCAN+rVV10": {"on_each_member's_sign": {"agree": 2, "disagree": 0}, "on_each_pair's_order": {"agree": 1, "disagree": 0}, "mean_difference": 0.33, "mean_absolute_difference_as_percent_of_the_mean_size": 9.6, "mean_absolute_difference_in_changes_between_members_as_percent_of_their_mean_size": 3.1}, "CCSD(T) on a cluster against r²SCAN+rVV10": {"on_each_member's_sign": {"agree": 2, "disagree": 0}, "on_each_pair's_order": {"agree": 1, "disagree": 0}, "mean_difference": 0.365, "mean_absolute_difference_as_percent_of_the_mean_size": 10.6, "mean_absolute_difference_in_changes_between_members_as_percent_of_their_mean_size": 1.6}, "RPBE against r²SCAN+rVV10": {"on_each_member's_sign": {"agree": 2, "disagree": 0}, "on_each_pair's_order": {"agree": 1, "disagree": 0}, "mean_difference": -0.16, "mean_absolute_difference_as_percent_of_the_mean_size": 4.7, "mean_absolute_difference_in_changes_between_members_as_percent_of_their_mean_size": 9.4}}}, {"quantity": "the largest rise on the whole way from the reactants to the products, any desorption included, in eV", "methods_and_checks": ["Plane-wave PAW DFT on slabs in the DFT code, with no zero-point terms. A learned potential proposed the structures, r²SCAN+rVV10 converged them, and any other method is a single point on those. This sort of step hasn't been checked against measurements. Where 17 of our saddles' energies from the gas were set against experiments, mostly for small molecules on silicon and metals, r²SCAN+rVV10 was off by 0.38 eV on average (70% of their mean size), and too low in 16. On the same structures the error was 0.30 eV (55%) in rev-vdW-DF2, 0.28 eV (51%) in RPBE. RPBE has no dispersion term, so can put a state that dispersion binds, as it does a large adsorbed molecule, far too high. The methods' agreement is therefore also counted without it. A value “on a cluster” is a hybrid's on the slab, corrected to the named method on a cluster that is cut from it, and so isn't independent of that hybrid's."], "members": [{"member": "(000-1) with bilayer steps, at an atom of a step's edge and a top atom bonded to it (Si–SiH₃ and C–H)", "r²SCAN+rVV10": 3.75, "CCSD(T) on a cluster": 4.11, "HSE06-D3(BJ)": 3.83, "rev-vdW-DF2": 3.66, "RPBE": 3.62, "ωB97M-V": 4.07}, {"member": "(0001) with bilayer steps, at an atom of a step's edge and a top atom bonded to it (C–SiH₃ and Si–H)", "r²SCAN+rVV10": 3.11, "CCSD(T) on a cluster": 3.48, "HSE06-D3(BJ)": 3.15, "rev-vdW-DF2": 3.01, "RPBE": 2.92, "ωB97M-V": 3.45}], "agreement": {"margin": 0.03, "all methods but CCSD(T) on a cluster and RPBE": {"on_each_member's_sign": {"agree": 2, "disagree": 0}, "on_each_pair's_order": {"agree": 1, "disagree": 0}}, "all methods": {"on_each_member's_sign": {"agree": 2, "disagree": 0}, "on_each_pair's_order": {"agree": 1, "disagree": 0}}, "HSE06-D3(BJ) against r²SCAN+rVV10": {"on_each_member's_sign": {"agree": 2, "disagree": 0}, "on_each_pair's_order": {"agree": 1, "disagree": 0}, "mean_difference": 0.06, "mean_absolute_difference_as_percent_of_the_mean_size": 1.7, "mean_absolute_difference_in_changes_between_members_as_percent_of_their_mean_size": 6.3}, "rev-vdW-DF2 against r²SCAN+rVV10": {"on_each_member's_sign": {"agree": 2, "disagree": 0}, "on_each_pair's_order": {"agree": 1, "disagree": 0}, "mean_difference": -0.095, "mean_absolute_difference_as_percent_of_the_mean_size": 2.8, "mean_absolute_difference_in_changes_between_members_as_percent_of_their_mean_size": 1.6}, "ωB97M-V against r²SCAN+rVV10": {"on_each_member's_sign": {"agree": 2, "disagree": 0}, "on_each_pair's_order": {"agree": 1, "disagree": 0}, "mean_difference": 0.33, "mean_absolute_difference_as_percent_of_the_mean_size": 9.6, "mean_absolute_difference_in_changes_between_members_as_percent_of_their_mean_size": 3.1}, "CCSD(T) on a cluster against r²SCAN+rVV10": {"on_each_member's_sign": {"agree": 2, "disagree": 0}, "on_each_pair's_order": {"agree": 1, "disagree": 0}, "mean_difference": 0.365, "mean_absolute_difference_as_percent_of_the_mean_size": 10.6, "mean_absolute_difference_in_changes_between_members_as_percent_of_their_mean_size": 1.6}, "RPBE against r²SCAN+rVV10": {"on_each_member's_sign": {"agree": 2, "disagree": 0}, "on_each_pair's_order": {"agree": 1, "disagree": 0}, "mean_difference": -0.16, "mean_absolute_difference_as_percent_of_the_mean_size": 4.7, "mean_absolute_difference_in_changes_between_members_as_percent_of_their_mean_size": 9.4}}}, {"quantity": "the reaction energy, in eV", "methods_and_checks": ["Plane-wave PAW DFT on slabs in the DFT code, with no zero-point terms. A learned potential proposed the structures, r²SCAN+rVV10 converged them, and any other method is a single point on those. This sort of step hasn't been checked against measurements. Where 17 of our saddles' energies from the gas were set against experiments, mostly for small molecules on silicon and metals, r²SCAN+rVV10 was off by 0.38 eV on average (70% of their mean size), and too low in 16. On the same structures the error was 0.30 eV (55%) in rev-vdW-DF2, 0.28 eV (51%) in RPBE. RPBE has no dispersion term, so can put a state that dispersion binds, as it does a large adsorbed molecule, far too high. The methods' agreement is therefore also counted without it. A value “on a cluster” is a hybrid's on the slab, corrected to the named method on a cluster that is cut from it, and so isn't independent of that hybrid's."], "members": [{"member": "(000-1) with bilayer steps, at an atom of a step's edge and a top atom bonded to it (Si–SiH₃ and C–H)", "r²SCAN+rVV10": 2.08, "CCSD(T) on a cluster": 2.18, "HSE06-D3(BJ)": 2.18, "rev-vdW-DF2": 1.99, "RPBE": 1.8, "ωB97M-V": 2.18}, {"member": "(0001) with bilayer steps, at an atom of a step's edge and a top atom bonded to it (C–SiH₃ and Si–H)", "r²SCAN+rVV10": 1.85, "CCSD(T) on a cluster": 1.97, "HSE06-D3(BJ)": 1.93, "rev-vdW-DF2": 1.74, "RPBE": 1.5, "ωB97M-V": 2.02}], "agreement": {"margin": 0.03, "all methods but CCSD(T) on a cluster and RPBE": {"on_each_member's_sign": {"agree": 2, "disagree": 0}, "on_each_pair's_order": {"agree": 1, "disagree": 0}}, "all methods": {"on_each_member's_sign": {"agree": 2, "disagree": 0}, "on_each_pair's_order": {"agree": 1, "disagree": 0}}, "HSE06-D3(BJ) against r²SCAN+rVV10": {"on_each_member's_sign": {"agree": 2, "disagree": 0}, "on_each_pair's_order": {"agree": 1, "disagree": 0}, "mean_difference": 0.09, "mean_absolute_difference_as_percent_of_the_mean_size": 4.6, "mean_absolute_difference_in_changes_between_members_as_percent_of_their_mean_size": 8.7}, "rev-vdW-DF2 against r²SCAN+rVV10": {"on_each_member's_sign": {"agree": 2, "disagree": 0}, "on_each_pair's_order": {"agree": 1, "disagree": 0}, "mean_difference": -0.1, "mean_absolute_difference_as_percent_of_the_mean_size": 5.1, "mean_absolute_difference_in_changes_between_members_as_percent_of_their_mean_size": 8.7}, "ωB97M-V against r²SCAN+rVV10": {"on_each_member's_sign": {"agree": 2, "disagree": 0}, "on_each_pair's_order": {"agree": 1, "disagree": 0}, "mean_difference": 0.135, "mean_absolute_difference_as_percent_of_the_mean_size": 6.9, "mean_absolute_difference_in_changes_between_members_as_percent_of_their_mean_size": 30.4}, "CCSD(T) on a cluster against r²SCAN+rVV10": {"on_each_member's_sign": {"agree": 2, "disagree": 0}, "on_each_pair's_order": {"agree": 1, "disagree": 0}, "mean_difference": 0.11, "mean_absolute_difference_as_percent_of_the_mean_size": 5.6, "mean_absolute_difference_in_changes_between_members_as_percent_of_their_mean_size": 8.7}, "RPBE against r²SCAN+rVV10": {"on_each_member's_sign": {"agree": 2, "disagree": 0}, "on_each_pair's_order": {"agree": 1, "disagree": 0}, "mean_difference": -0.315, "mean_absolute_difference_as_percent_of_the_mean_size": 16.0, "mean_absolute_difference_in_changes_between_members_as_percent_of_their_mean_size": 30.4}}}]}